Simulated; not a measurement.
{"material": "amorphous Ta₀.₉Pr₀.₁O₂.₄ on Si", "family": "amorphous insulators on silicon, germanium and other cubic channels", "design": {"channel": "Si", "host": "Ta", "guest": "Pr", "share": 0.1, "nitrogen": 0}, "what": "one periodic stack of amorphous Ta₀.₉Pr₀.₁O₂.₄ and Si(001), with two interfaces", "formula": "Pr3Ta27O88Si88", "method": "A stack is periodic, with two abrupt interfaces on Si(001), and has no native oxide, interlayer, hydrogen or fixed charge. The insulator has just enough extra anions to take the electrons of the faces' cut bonds. The insulator was melted and quenched between the faces by the learned potential PET-MAD, with every mass set to 25 u, under restraints that keep the channel whole, its back bonds free of anions, the anions apart and the film unpolarised. Then r²SCAN relaxed it for up to about eight steps at one k-point, with the channel's inner planes held, and lined up the two sides by the potentials at their atoms. The insulator's edges are medians over 6 cells of the glass alone, which PET-MAD quenched and r²SCAN relaxed. They are from PBE0 with 1/ε∞ of exact exchange, in one snapshot of PET-MAD's zero-point and 300 K vibrations. The channel's edges are HSE06's at r²SCAN's lattice, with the valence edge raised as spin–orbit coupling raises r²SCAN's. The code is our DFT code, but for the channel's lattice and spin–orbit shift and the glass's ε∞, which are VASP's.", "check_against_measurements": {"summary": "This method failed its check, against internal photoemission from one group on 12 channels and photoemission from seven groups on silicon. Between channels, a change in the insulator's conduction edge over the channel's valence edge was 0.68 eV off (root mean square), where 0.5 was allowed and predicting no change gives 0.70. A change of insulator was 0.69 eV off for electrons, against 0.64, and 0.87 for holes, against 0.92. Without silica, both were about twice as far off as predicting no change. Against internal photoemission, the conduction edges of insulators other than silica lay 0.5 eV too low on silicon, on average, and 0.5 eV too high on germanium. Barriers for holes were 0.7 eV too high on average, and Al₂O₃'s and HfO₂'s on silicon 0.9 to 2.3 eV too high. Nine of the alloy channels weren't compared, SiGe among them. The channel's gap, which the barrier for electrons subtracts, is unchecked, as are the density, the permittivity and the bonds.", "properties": {}}, "known_limit": "Where our DFT code holds a lanthanide's 4f shell in the core, it uses pslibrary's PAW files with an added f projector. That projector was set by agreement with VASP, so a repeat in VASP isn't wholly independent.", "caveats": ["The potential feels no long-range field, and it sets where the ions near the interface end up, and so the interface's dipole. Melting eight pairs again in r²SCAN moved their mean barriers by up to 0.7 eV, and the standard errors leave that out.", "A stack has a gap if r²SCAN gives it over 0.3 eV at its one k-point. The others are averaged in, and the mean is unsound if they are the majority.", "The learned potential treated Pr as La. DFT has Pr with its 4f shell in the core, so the edges leave out any 4f levels.", "By our own rule, a cell is partly crystallised if its cations' strongest Bragg peak is over half a perfect crystal's. Glassy ones have 0.15 to 0.4 of it, and some lie between.", "The hybrid's gaps of these glasses can miss those of real films by about 2 eV either way. Silica's is 9.9 eV against a measured 8.9 (Afanas'ev and Stesmans, 2000)."], "against_photoemission": "This very pair wasn't compared. In the check's Ta₂O₅ on Si, the barrier for holes is 0.53 eV above one group's measured value. This design may miss by another amount.", "this_stack": {"electron_barrier_ev": 0.045, "hole_barrier_ev": 4.419, "r2scan_gap_at_one_k_point_ev": 0.286}, "mean_of_all_stacks": {"electron_barrier_ev": 0.702, "hole_barrier_ev": 3.762, "percent_with_a_gap": 80.0}, "partly_crystallised": false, "strongest_bragg_peak_of_the_cations": 0.295, "mean_atom_of_the_channel_faces": {"bonds_to_insulator_anions": 2.062, "bonds_to_insulator_cations": 0.0, "bonds_along_the_face": 0.0, "share_with_under_four_bonds": 0.0}, "largest_force_left_ev_angstrom": 0.058, "quench_ps": 13.8, "structure_from_learned_potential": {"lattice_angstrom": [[10.88, 0.0, 0.0], [0.0, 10.88, 0.0], [0.0, 0.0, 30.761]], "sites_fractional": [["Si", 0.9627, 0.0071, 0.4494], ["Si", 0.2705, 0.2667, 0.4348], ["Si", 0.0357, 0.5009, 0.4404], ["Si", 0.2185, 0.7302, 0.4453], ["Si", 0.5167, 0.0121, 0.4431], ["Si", 0.7112, 0.2296, 0.4451], ["Si", 0.462, 0.4853, 0.4481], ["Si", 0.7779, 0.778, 0.4453], ["Si", 0.1343, 0.3759, 0.3904], ["Si", 0.3808, 0.1199, 0.3966], ["Si", 0.1131, 0.8853, 0.405], ["Si", 0.3696, 0.6311, 0.4002], ["Si", 0.6146, 0.3826, 0.4028], ["Si", 0.862, 0.1322, 0.3989], ["Si", 0.6313, 0.8747, 0.3991], ["Si", 0.8829, 0.6249, 0.403], ["Si", 0.9963, 0.2487, 0.3537], ["Si", 0.2463, 0.9963, 0.356], ["Si", 0.0014, 0.7523, 0.3562], ["Si", 0.2567, 0.5075, 0.3512], ["Si", 0.5024, 0.2529, 0.3541], ["Si", 0.7487, 0.0014, 0.3533], ["Si", 0.501, 0.7511, 0.3556], ["Si", 0.7506, 0.5016, 0.3578], ["Si", 0.125, 0.125, 0.3095], ["Si", 0.375, 0.375, 0.3095], ["Si", 0.125, 0.625, 0.3095], ["Si", 0.375, 0.875, 0.3095], ["Si", 0.625, 0.125, 0.3095], ["Si", 0.875, 0.375, 0.3095], ["Si", 0.625, 0.625, 0.3095], ["Si", 0.875, 0.875, 0.3095], ["Si", 0.0, 0.0, 0.2653], ["Si", 0.25, 0.25, 0.2653], ["Si", 0.0, 0.5, 0.2653], ["Si", 0.25, 0.75, 0.2653], ["Si", 0.5, 0.0, 0.2653], ["Si", 0.75, 0.25, 0.2653], ["Si", 0.5, 0.5, 0.2653], ["Si", 0.75, 0.75, 0.2653], ["Si", 0.125, 0.375, 0.221], ["Si", 0.375, 0.125, 0.221], ["Si", 0.125, 0.875, 0.221], ["Si", 0.375, 0.625, 0.221], ["Si", 0.625, 0.375, 0.221], ["Si", 0.875, 0.125, 0.221], ["Si", 0.625, 0.875, 0.221], ["Si", 0.875, 0.625, 0.221], ["Si", 0.0, 0.25, 0.1768], ["Si", 0.25, 0.0, 0.1768], ["Si", 0.0, 0.75, 0.1768], ["Si", 0.25, 0.5, 0.1768], ["Si", 0.5, 0.25, 0.1768], ["Si", 0.75, 0.0, 0.1768], ["Si", 0.5, 0.75, 0.1768], ["Si", 0.75, 0.5, 0.1768], ["Si", 0.125, 0.125, 0.1326], ["Si", 0.375, 0.375, 0.1326], ["Si", 0.125, 0.625, 0.1326], ["Si", 0.375, 0.875, 0.1326], ["Si", 0.625, 0.125, 0.1326], ["Si", 0.875, 0.375, 0.1326], ["Si", 0.625, 0.625, 0.1326], ["Si", 0.875, 0.875, 0.1326], ["Si", 0.9996, 0.0028, 0.0875], ["Si", 0.2504, 0.251, 0.0864], ["Si", 0.0039, 0.5002, 0.0886], ["Si", 0.251, 0.7507, 0.0884], ["Si", 0.5048, 0.9997, 0.0875], ["Si", 0.7484, 0.2464, 0.0889], ["Si", 0.4968, 0.5043, 0.0872], ["Si", 0.7495, 0.7486, 0.0882], ["Si", 0.1278, 0.3797, 0.0414], ["Si", 0.3839, 0.1286, 0.0435], ["Si", 0.1306, 0.8798, 0.0448], ["Si", 0.3748, 0.6322, 0.0412], ["Si", 0.6286, 0.3785, 0.0465], ["Si", 0.867, 0.1202, 0.0424], ["Si", 0.6275, 0.872, 0.0422], ["Si", 0.8903, 0.6382, 0.0461], ["Si", 0.9686, 0.2751, 0.0037], ["Si", 0.2761, 0.9838, 0.0016], ["Si", 0.0131, 0.7642, 0.9959], ["Si", 0.219, 0.5421, 0.9979], ["Si", 0.5035, 0.2631, 0.9994], ["Si", 0.7798, 0.9583, 0.9962], ["Si", 0.4812, 0.7776, 0.9957], ["Si", 0.7798, 0.4899, 0.009], ["O", 0.2106, 0.3097, 0.917], ["Ta", 0.6619, 0.6776, 0.8058], ["O", 0.2748, 0.1336, 0.6315], ["O", 0.2958, 0.9904, 0.8074], ["O", 0.3623, 0.3725, 0.4547], ["O", 0.1638, 0.9804, 0.7353], ["O", 0.1611, 0.7065, 0.6804], ["O", 0.8896, 0.8615, 0.9879], ["O", 0.0555, 0.6626, 0.5535], ["O", 0.2538, 0.7337, 0.863], ["O", 0.974, 0.401, 0.6568], ["O", 0.4172, 0.3523, 0.9705], ["Ta", 0.9062, 0.8471, 0.7932], ["Ta", 0.3617, 0.4094, 0.914], ["O", 0.0244, 0.8977, 0.6029], ["O", 0.9815, 0.1588, 0.7847], ["O", 0.3107, 0.4878, 0.7782], ["O", 0.5059, 0.0439, 0.8767], ["Ta", 0.0962, 0.7394, 0.8859], ["Ta", 0.37, 0.1462, 0.8402], ["O", 0.5657, 0.0965, 0.6589], ["Ta", 0.4122, 0.1981, 0.6581], ["O", 0.4759, 0.1198, 0.788], ["O", 0.1048, 0.6364, 0.9948], ["O", 0.2715, 0.5303, 0.9483], ["O", 0.0585, 0.7927, 0.9414], ["Ta", 0.8822, 0.1548, 0.8338], ["Ta", 0.5413, 0.4864, 0.6989], ["Pr", 0.6257, 0.6386, 0.5441], ["O", 0.0096, 0.395, 0.4768], ["O", 0.0544, 0.4452, 0.806], ["O", 0.4777, 0.5428, 0.4959], ["Ta", 0.5063, 0.7738, 0.7079], ["O", 0.7425, 0.1736, 0.8787], ["O", 0.4294, 0.2754, 0.8775], ["O", 0.6686, 0.7219, 0.865], ["O", 0.0051, 0.148, 0.8758], ["O", 0.8703, 0.3824, 0.9897], ["O", 0.1297, 0.2427, 0.7294], ["Ta", 0.3277, 0.6178, 0.8198], ["O", 0.8452, 0.9852, 0.8265], ["O", 0.5258, 0.5022, 0.9054], ["O", 0.433, 0.368, 0.6725], ["O", 0.8733, 0.8882, 0.4618], ["Pr", 0.2413, 0.5585, 0.5421], ["O", 0.9878, 0.1008, 0.4892], ["O", 0.7983, 0.5342, 0.8895], ["O", 0.4795, 0.2131, 0.5943], ["O", 0.8626, 0.1767, 0.7004], ["O", 0.4539, 0.949, 0.4864], ["Ta", 0.0293, 0.1048, 0.7232], ["Ta", 0.1338, 0.0379, 0.607], ["O", 0.9607, 0.6395, 0.6424], ["Ta", 0.5859, 0.0846, 0.595], ["O", 0.5868, 0.6373, 0.7419], ["O", 0.5062, 0.9519, 0.5723], ["Ta", 0.8294, 0.3307, 0.6717], ["Ta", 0.6427, 0.6151, 0.9167], ["O", 0.6254, 0.8544, 0.6804], ["O", 0.7362, 0.8177, 0.776], ["O", 0.4875, 0.6669, 0.8179], ["O", 0.1945, 0.2041, 0.4738], ["Ta", 0.9021, 0.5141, 0.8428], ["O", 0.5675, 0.3822, 0.7492], ["Ta", 0.7697, 0.2999, 0.5536], ["Ta", 0.1745, 0.3756, 0.7713], ["O", 0.2052, 0.0535, 0.962], ["Ta", 0.9558, 0.7396, 0.5925], ["Ta", 0.0992, 0.5401, 0.6633], ["O", 0.2525, 0.9451, 0.5703], ["Ta", 0.3758, 0.0059, 0.7563], ["O", 0.7074, 0.7146, 0.4847], ["O", 0.2048, 0.514, 0.62], ["O", 0.0352, 0.5823, 0.8772], ["O", 0.0567, 0.0718, 0.6627], ["O", 0.8215, 0.3938, 0.7355], ["O", 0.6942, 0.5071, 0.8113], ["O", 0.4617, 0.6292, 0.6739], ["O", 0.3734, 0.136, 0.7125], ["O", 0.1469, 0.4746, 0.7176], ["O", 0.9338, 0.3256, 0.5535], ["Ta", 0.3707, 0.8714, 0.5349], ["O", 0.1355, 0.6057, 0.4613], ["O", 0.2619, 0.2565, 0.8071], ["O", 0.5814, 0.1888, 0.9612], ["O", 0.7634, 0.2661, 0.6211], ["O", 0.2702, 0.727, 0.7725], ["O", 0.7141, 0.5604, 0.9685], ["O", 0.7186, 0.9817, 0.9466], ["O", 0.0144, 0.8317, 0.8452], ["O", 0.5181, 0.8956, 0.758], ["O", 0.7272, 0.1821, 0.7859], ["Ta", 0.6292, 0.0965, 0.9129], ["O", 0.0287, 0.7693, 0.7574], ["O", 0.6141, 0.1192, 0.4584], ["O", 0.7106, 0.1244, 0.5574], ["O", 0.6899, 0.4443, 0.5624], ["O", 0.7956, 0.7445, 0.5766], ["O", 0.3781, 0.8836, 0.9826], ["O", 0.2671, 0.7801, 0.4933], ["O", 0.0095, 0.209, 0.9591], ["O", 0.3094, 0.4994, 0.8631], ["O", 0.4146, 0.7239, 0.5592], ["Pr", 0.6998, 0.0189, 0.7319], ["O", 0.7524, 0.2863, 0.4918], ["O", 0.909, 0.9646, 0.7438], ["Ta", 0.1788, 0.8013, 0.7293], ["Ta", 0.1358, 0.1592, 0.9188], ["O", 0.2494, 0.0864, 0.879], ["O", 0.5458, 0.7305, 0.9498], ["O", 0.0805, 0.1451, 0.5678], ["O", 0.6845, 0.4549, 0.6708], ["Ta", 0.7183, 0.3523, 0.7792], ["O", 0.3503, 0.8652, 0.7057], ["Ta", 0.0705, 0.2615, 0.5148], ["O", 0.1875, 0.3601, 0.5399], ["O", 0.8619, 0.6613, 0.8114], ["O", 0.8486, 0.3454, 0.8287]]}, "structure_after_r2scan": {"lattice_angstrom": [[10.88, 0.0, 0.0], [0.0, 10.88, 0.0], [0.0, 0.0, 30.761]], "sites_fractional": [["Si", 0.9615, 0.0025, 0.4484], ["Si", 0.269, 0.2635, 0.4329], ["Si", 0.0401, 0.4994, 0.4408], ["Si", 0.2249, 0.7283, 0.4457], ["Si", 0.5211, 0.0128, 0.4425], ["Si", 0.7132, 0.2301, 0.4395], ["Si", 0.4588, 0.4808, 0.4465], ["Si", 0.7777, 0.7758, 0.4431], ["Si", 0.1332, 0.3746, 0.3899], ["Si", 0.3813, 0.1168, 0.3966], ["Si", 0.1147, 0.8828, 0.4064], ["Si", 0.3713, 0.6305, 0.3999], ["Si", 0.613, 0.3833, 0.401], ["Si", 0.8651, 0.1292, 0.3975], ["Si", 0.6317, 0.8739, 0.3984], ["Si", 0.8857, 0.6228, 0.4036], ["Si", 0.9964, 0.2481, 0.3528], ["Si", 0.2458, 0.9946, 0.356], ["Si", 0.0026, 0.7514, 0.3564], ["Si", 0.2563, 0.5071, 0.3512], ["Si", 0.5007, 0.2513, 0.3536], ["Si", 0.7483, 0.0007, 0.3525], ["Si", 0.5014, 0.751, 0.355], ["Si", 0.7517, 0.5023, 0.3572], ["Si", 0.125, 0.125, 0.3095], ["Si", 0.375, 0.375, 0.3095], ["Si", 0.125, 0.625, 0.3095], ["Si", 0.375, 0.875, 0.3095], ["Si", 0.625, 0.125, 0.3095], ["Si", 0.875, 0.375, 0.3095], ["Si", 0.625, 0.625, 0.3095], ["Si", 0.875, 0.875, 0.3095], ["Si", 0.0, 0.0, 0.2653], ["Si", 0.25, 0.25, 0.2653], ["Si", 0.0, 0.5, 0.2653], ["Si", 0.25, 0.75, 0.2653], ["Si", 0.5, 0.0, 0.2653], ["Si", 0.75, 0.25, 0.2653], ["Si", 0.5, 0.5, 0.2653], ["Si", 0.75, 0.75, 0.2653], ["Si", 0.125, 0.375, 0.221], ["Si", 0.375, 0.125, 0.221], ["Si", 0.125, 0.875, 0.221], ["Si", 0.375, 0.625, 0.221], ["Si", 0.625, 0.375, 0.221], ["Si", 0.875, 0.125, 0.221], ["Si", 0.625, 0.875, 0.221], ["Si", 0.875, 0.625, 0.221], ["Si", 0.0, 0.25, 0.1768], ["Si", 0.25, 0.0, 0.1768], ["Si", 0.0, 0.75, 0.1768], ["Si", 0.25, 0.5, 0.1768], ["Si", 0.5, 0.25, 0.1768], ["Si", 0.75, 0.0, 0.1768], ["Si", 0.5, 0.75, 0.1768], ["Si", 0.75, 0.5, 0.1768], ["Si", 0.125, 0.125, 0.1326], ["Si", 0.375, 0.375, 0.1326], ["Si", 0.125, 0.625, 0.1326], ["Si", 0.375, 0.875, 0.1326], ["Si", 0.625, 0.125, 0.1326], ["Si", 0.875, 0.375, 0.1326], ["Si", 0.625, 0.625, 0.1326], ["Si", 0.875, 0.875, 0.1326], ["Si", 0.0, 0.0012, 0.0873], ["Si", 0.251, 0.2499, 0.0865], ["Si", 0.0041, 0.499, 0.0883], ["Si", 0.2516, 0.7487, 0.0885], ["Si", 0.5053, 0.9983, 0.0876], ["Si", 0.7493, 0.2443, 0.0885], ["Si", 0.4973, 0.5021, 0.0872], ["Si", 0.7504, 0.7465, 0.0885], ["Si", 0.1262, 0.375, 0.0407], ["Si", 0.3827, 0.1251, 0.0433], ["Si", 0.1285, 0.8747, 0.0447], ["Si", 0.3725, 0.6268, 0.0407], ["Si", 0.6275, 0.3753, 0.0459], ["Si", 0.8663, 0.1161, 0.0414], ["Si", 0.6262, 0.8675, 0.0424], ["Si", 0.8873, 0.6344, 0.0453], ["Si", 0.9664, 0.2722, 0.0032], ["Si", 0.2749, 0.9776, 0.003], ["Si", 0.0113, 0.758, 0.9958], ["Si", 0.2156, 0.5362, 0.9978], ["Si", 0.5046, 0.2561, 0.9997], ["Si", 0.7786, 0.9509, 0.9966], ["Si", 0.4779, 0.7731, 0.9969], ["Si", 0.7779, 0.4855, 0.0084], ["O", 0.2086, 0.2927, 0.9181], ["Ta", 0.6584, 0.6607, 0.804], ["O", 0.2767, 0.1031, 0.6343], ["O", 0.282, 0.975, 0.8069], ["O", 0.3572, 0.3703, 0.4543], ["O", 0.1503, 0.9513, 0.7315], ["O", 0.1601, 0.6738, 0.6806], ["O", 0.8893, 0.8565, 0.9856], ["O", 0.0707, 0.6504, 0.5517], ["O", 0.2521, 0.7099, 0.8624], ["O", 0.958, 0.3739, 0.6525], ["O", 0.4148, 0.3408, 0.9698], ["Ta", 0.9068, 0.8255, 0.7928], ["Ta", 0.3545, 0.3966, 0.9146], ["O", 0.0254, 0.8815, 0.6015], ["O", 0.972, 0.1382, 0.7828], ["O", 0.2977, 0.4729, 0.7743], ["O", 0.4989, 0.0302, 0.8782], ["Ta", 0.0946, 0.7227, 0.8855], ["Ta", 0.3683, 0.1303, 0.8414], ["O", 0.5664, 0.0914, 0.6645], ["Ta", 0.4066, 0.1759, 0.6628], ["O", 0.4784, 0.0869, 0.7897], ["O", 0.1001, 0.6278, 0.9923], ["O", 0.2665, 0.5199, 0.9473], ["O", 0.058, 0.7842, 0.9398], ["Ta", 0.8787, 0.1329, 0.8334], ["Ta", 0.5327, 0.4612, 0.7003], ["Pr", 0.6297, 0.6257, 0.5401], ["O", 0.0134, 0.396, 0.4788], ["O", 0.047, 0.4236, 0.8042], ["O", 0.4713, 0.5332, 0.496], ["Ta", 0.5032, 0.7516, 0.7068], ["O", 0.7388, 0.1519, 0.8773], ["O", 0.4261, 0.2628, 0.8762], ["O", 0.6596, 0.7065, 0.863], ["O", 0.0023, 0.1258, 0.8748], ["O", 0.8699, 0.3805, 0.9881], ["O", 0.126, 0.2143, 0.7293], ["Ta", 0.3223, 0.5943, 0.8188], ["O", 0.8405, 0.9639, 0.8251], ["O", 0.5154, 0.494, 0.906], ["O", 0.4145, 0.3456, 0.68], ["O", 0.8702, 0.8858, 0.4618], ["Pr", 0.2541, 0.547, 0.538], ["O", 0.9841, 0.097, 0.4886], ["O", 0.7873, 0.517, 0.8881], ["O", 0.4736, 0.2101, 0.601], ["O", 0.8514, 0.1464, 0.6976], ["O", 0.4629, 0.9527, 0.4878], ["Ta", 0.0232, 0.0793, 0.7209], ["Ta", 0.1364, 0.0213, 0.6053], ["O", 0.9616, 0.6188, 0.6388], ["Ta", 0.593, 0.0944, 0.5976], ["O", 0.5858, 0.616, 0.741], ["O", 0.5097, 0.9585, 0.5767], ["Ta", 0.8172, 0.2969, 0.6678], ["Ta", 0.6318, 0.6081, 0.9172], ["O", 0.622, 0.8372, 0.6808], ["O", 0.7359, 0.7973, 0.774], ["O", 0.4862, 0.6275, 0.8167], ["O", 0.1909, 0.1991, 0.4715], ["Ta", 0.8912, 0.4963, 0.8429], ["O", 0.5651, 0.3654, 0.7521], ["Ta", 0.7649, 0.2889, 0.546], ["Ta", 0.1666, 0.3526, 0.77], ["O", 0.2003, 0.0414, 0.9623], ["Ta", 0.9638, 0.7218, 0.5892], ["Ta", 0.0917, 0.5112, 0.66], ["O", 0.257, 0.9281, 0.5705], ["Ta", 0.3757, 0.9759, 0.7591], ["O", 0.7015, 0.7107, 0.4812], ["O", 0.2018, 0.4898, 0.618], ["O", 0.0253, 0.569, 0.8758], ["O", 0.0508, 0.0589, 0.6602], ["O", 0.8167, 0.3617, 0.7314], ["O", 0.7107, 0.4935, 0.8071], ["O", 0.4631, 0.6051, 0.6732], ["O", 0.3658, 0.1046, 0.7161], ["O", 0.1325, 0.4418, 0.7144], ["O", 0.9304, 0.2997, 0.5536], ["Ta", 0.3849, 0.8686, 0.5357], ["O", 0.1447, 0.6008, 0.4622], ["O", 0.2631, 0.2399, 0.8054], ["O", 0.5835, 0.1842, 0.9609], ["O", 0.7478, 0.2214, 0.6177], ["O", 0.2708, 0.7149, 0.7732], ["O", 0.7119, 0.5544, 0.9669], ["O", 0.7118, 0.9696, 0.9473], ["O", 0.0184, 0.8162, 0.843], ["O", 0.515, 0.8589, 0.7603], ["O", 0.7223, 0.1602, 0.7845], ["Ta", 0.6243, 0.0842, 0.9137], ["O", 0.0243, 0.7425, 0.7559], ["O", 0.6178, 0.1222, 0.4561], ["O", 0.6777, 0.1323, 0.5468], ["O", 0.69, 0.4309, 0.5622], ["O", 0.8067, 0.7228, 0.5705], ["O", 0.3769, 0.8797, 0.9826], ["O", 0.281, 0.7741, 0.4937], ["O", 0.0049, 0.2056, 0.9577], ["O", 0.2999, 0.4742, 0.8608], ["O", 0.4354, 0.7208, 0.5584], ["Pr", 0.6956, 0.9944, 0.7335], ["O", 0.7601, 0.2956, 0.4851], ["O", 0.9046, 0.9414, 0.7422], ["Ta", 0.1748, 0.7747, 0.728], ["Ta", 0.1292, 0.144, 0.9199], ["O", 0.2461, 0.0758, 0.8788], ["O", 0.538, 0.7232, 0.9499], ["O", 0.0939, 0.1319, 0.5658], ["O", 0.6686, 0.4148, 0.6694], ["Ta", 0.7201, 0.3297, 0.7778], ["O", 0.3479, 0.8418, 0.7054], ["Ta", 0.0721, 0.2549, 0.5137], ["O", 0.1908, 0.3511, 0.5391], ["O", 0.8588, 0.6517, 0.8136], ["O", 0.8436, 0.3234, 0.8285]]}, "definitions": "The barrier for holes is the channel's valence edge less the insulator's, and that for electrons is the insulator's conduction edge less the channel's. By our own rule, the glass's valence edge passes over one filled level for every 20 anions, which in oxides usually puts it 0.2 to 0.7 eV under the highest, and with nitrogen can put it further. Its conduction edge passes over up to as many empty levels that are spread over fewer than ten atoms.", "run_times": ["r²SCAN and HSE06 on the channel's crystal in our DFT code (8 atoms): 26 s on 16 vCPUs (Intel Xeon).", "melt, quench and vibrations of the glass with PET-MAD, 6 runs (102 atoms): 1,433 to 1,548 s each on 4 vCPUs (AMD EPYC).", "r²SCAN relaxation of the glass in our DFT code, 6 runs (102 atoms): 159 to 474 s each on 16 vCPUs (AMD EPYC, Intel Xeon).", "levels of the glass in our DFT code, once with HSE06 and twice with dielectric-dependent PBE0, 6 runs (102 atoms): 271 to 498 s each on 16 vCPUs (AMD EPYC).", "melt and quench of the insulator on the channel with PET-MAD, 10 runs (206 atoms): 801 to 2,686 s each on 16 vCPUs (AMD EPYC, Intel Xeon).", "r²SCAN relaxation of the stack in our DFT code, 10 runs (206 atoms): 168 to 397 s each on 16 vCPUs (Intel Xeon)."]}